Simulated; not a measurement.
{"formula": "NbAg4Zn5", "space_group": "P4/mmm", "property": "electric field gradients and quadrupole couplings", "method": {"name": "r²SCAN", "program": "dft", "known_error": "In our tests on 74 crystals, 83 quadrupole couplings of various elements lay typically 10% from the measured ones, and within 25% four times in five, though small ones can be far off."}, "notes": ["The gradients are for atoms at rest. Vzz is the tensor's principal value of largest size. A coupling is the size of eQVzz/h, for the isotope's tabulated quadrupole moment Q (Stone, IAEA, INDC(NDS)-0833, 2021). A site's number counts its element's sites in the structure's order."], "values": {"sites": {"Nb": {"Vzz_1e21_V_per_m2": 6.08, "asymmetry": 0.0, "Vzz_axis": "along c", "isotope": "93Nb", "quadrupole_coupling_size_MHz": 47.0, "highest_NQR_line_MHz": 7.84}, "Ag1": {"Vzz_1e21_V_per_m2": 2.34, "asymmetry": 0.0}, "Ag2": {"Vzz_1e21_V_per_m2": 2.5, "asymmetry": 0.0}, "Zn1": {"Vzz_1e21_V_per_m2": -0.66, "asymmetry": 0.0, "isotope": "67Zn", "quadrupole_coupling_size_MHz": 1.96, "highest_NQR_line_MHz": 0.587}, "Zn2": {"Vzz_1e21_V_per_m2": -1.01, "asymmetry": 0.0, "isotope": "67Zn", "quadrupole_coupling_size_MHz": 2.99, "highest_NQR_line_MHz": 0.897}, "Zn3": {"Vzz_1e21_V_per_m2": -0.64, "asymmetry": 0.0, "isotope": "67Zn", "quadrupole_coupling_size_MHz": 1.88, "highest_NQR_line_MHz": 0.565}}}, "structure": {"cell": {"a": 2.894, "c": 18.629}, "sites": [["Nb", "1a", 0, 0, 0], ["Ag", "2g", 0, 0, 0.2029], ["Ag", "2g", 0, 0, 0.4007], ["Zn", "1d", 0.5, 0.5, 0.5], ["Zn", "2h", 0.5, 0.5, 0.1038], ["Zn", "2h", 0.5, 0.5, 0.3015]], "relaxed_in": "r²SCAN", "starting_structure": "a calculated one from the Alexandria database"}, "ground_state": {"method": "r²SCAN", "program": "dft", "energy_above_hull_meV_per_atom": 53, "magnetic_order": "none"}, "notes_on_the_results": {"notes": ["By Löwdin's projections, Nb's d orbitals hold 4.84 electrons, and dxy + dx²−y² − (dxz + dyz)/2 − dz² is +0.06, with z along the axis of Vzz. These counts move charge from anions to cations, so they compare only between sites with like neighbours, and to about 0.03 electron. A positive imbalance makes Vzz more positive, but uneven p orbitals, which aren't counted, often outweigh it.", "At Ag1, Ag2, Zn1, Zn2 and Zn3, a coarser mesh of k-points may change the gradient by up to a quarter, or by 0.04 × 10²¹ V/m² where it is small."]}, "run_times": {"this_property": ["r²SCAN single point with electric field gradients, 2 runs (10 atoms): 17 s (2,352 k-points) and 17 s (1,296 k-points) on 16 vCPUs (AMD EPYC).", "r²SCAN single point (10 atoms, 576 k-points): 30 s on 4 vCPUs (AMD EPYC).", "Together these used 11 vCPU-minutes."]}}